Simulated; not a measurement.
{"formula": "Ti5GeSb2", "space_group": "I4/mcm", "property": "surface energy and work function", "of": {"face": "(1 1 0)", "terminations": ["2 Ti, with Sb at 0.85 Å beneath it as cut", "Ti2Sb2, with 2 Ti at 1.56 Å beneath it as cut"]}, "method": {"name": "r²SCAN on a slab", "program": "dft", "known_error": "In our r²SCAN tests, work functions were 0.2 eV too low on average and up to 0.7 (37 faces of 16 crystals), and five elements' mean surface energies within 21% of measurement; compounds' are untested."}, "notes": ["The surface stress is rough: in our test on one face of a metal, it went from 0.8 to 1.9 N/m with the mesh and the thickness.", "The cut breaks 26.2 Ti–Sb (2.74 to 3.03 Å) and 26.2 Ti–Ti (3.13 to 3.34 Å) bonds per nm², for the two new faces together.", "The slab's two sides differ, so its energy and stress are their means, and any pair of numbers is in the order of the terminations.", "The slab is bare and stoichiometric. A learned potential (PET-OMat) chose its cut and starting positions, from which r²SCAN relaxed it, with its middle held. A reconstruction may have been missed, and no other thickness was tried.", "The values leave out spin–orbit coupling."], "values": {"mean_surface_energy_J_per_m2": 1.7, "work_function_eV": [3.87, 3.86], "mean_tensile_surface_stress_averaged_over_directions_N_per_m": 1.9, "outer_atoms_move_out_from_slab_middle_A": [{"Ti": -0.11}, {"Ti": -0.21, "Sb": 0.08}]}, "structure": {"cell": {"a": 10.413, "c": 5.177}, "sites": [["Ti", "4b", 0, 0.5, 0.25], ["Ti", "16k", 0.0736, 0.214, 0], ["Ge", "4a", 0, 0, 0.25], ["Sb", "8h", 0.1639, 0.6639, 0]], "relaxed_in": "r²SCAN", "starting_structure": "a calculated one from the Materials Cloud three-dimensional crystals database, as copied in the data set Massive Atomic Diversity", "slab": {"atoms": 32, "thickness_A": 14.7, "surface_cell": {"a": 5.18, "b": 7.8, "gamma": 70.6}}}, "ground_state": {"method": "r²SCAN", "program": "dft", "energy_above_hull_meV_per_atom": 0, "magnetic_order": "none"}, "run_times": {"this_property": ["The learned potential PET-OMat, first guess at the structure, which DFT may not use (16 atoms): 9 s on 4 vCPUs (AMD EPYC).", "The learned potential PET-OMat, screening and relaxations of candidate slabs, 4 runs (at most 112 atoms): from 58 s (1 face) to 2.2 min (12 faces) on 16 vCPUs, summing to 5.6 min.", "r²SCAN relaxation in a fixed cell, 3 runs (cell with vacuum): from 38 s (32 atoms, 28 k-points, 5 steps) to 74 s (48 atoms, 25 k-points, 5 steps) on 16 vCPUs (AMD EPYC), summing to 2.6 min.", "r²SCAN single point, 6 runs: from 19 s (16 atoms, 686 k-points) to 66 s (48 atoms, 49 k-points, cell with vacuum) on 16 vCPUs (AMD EPYC), summing to 4.9 min.", "Together these used 3.5 vCPU-hours.", "These runs were for 3 cuts of its faces together."]}}